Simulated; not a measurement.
{"formula": "Zr3BrCl7", "space_group": "P3m1", "property": "orbital make-up of the electronic states", "method": {"name": "r²SCAN+rVV10, with Löwdin's projections of the states", "program": "our DFT code", "known_error": "In our tests on 61 crystals, our DFT code and VASP agreed within 0.05 eV on a centre and 1 point on a share nine times in ten, but another choice of orbitals often changes a share by 10 to 60% of itself, and typically moves a centre by 0.1 eV, or by 0.3 for an early metal's d and 0.7 for a metal's p."}, "notes": ["Our DFT code projects the states on free atoms' orbitals, made orthogonal by Löwdin's method, and our own script averages over energy, so counts and shares are approximate.", "A shell's centre is the mean energy of the middle 80% of its filled states, over all its element's atoms, and its marks are the means around their 10% and 90% points. Its count includes its share of the bonds, so a formally empty shell has one too.", "Energies are from the valence-band top, and states are counted down to −17 eV. A shell may have gaps between its marks, so its centre is a mean and needn't be a level. Weight in a distant band can pull a mark far out, and the centre too.", "The shares of the highest filled and the lowest empty state are means over any states that are degenerate with them. Those within 0.3 eV can differ, since a flatter band nearby can outweigh that state.", "The rest of the states lies in shells that aren't named, such as most elements' outer s, or in no orbital, as between the atoms. Most metals' empty p shells aren't projected on, so their neighbours' counts and shares take in part of that weight.", "These states are calculated without spin–orbit coupling, which would split Br 4p.", "The remaining notes are on the crystal's structure and ground state.", "Without a U, the gap in r²SCAN+rVV10 of a compound with moments on an open d shell can be several times too narrow.", "r²SCAN+rVV10 can choose the wrong magnetic order, or give one to a crystal that really has none."], "structure": {"cell": {"a": 7.072, "c": 6.403}, "sites": [["Zr", "3d", 0.1464, 0.8536, 0], ["Br", "1a", 0, 0, 0.3191], ["Cl", "1b", "1/3", "2/3", 0.7734], ["Cl", "3d", 0.5003, 0.4997, 0.217], ["Cl", "3d", 0.8298, 0.1702, 0.7526]], "relaxed_in": "r²SCAN+rVV10", "starting_structure": "a calculated one from the Alexandria database"}, "values": {"filled_shells": {"Zr 4d": {"electrons_per_atom": 2.8, "centre_eV": null, "lower_mark_eV": null, "upper_mark_eV": 0.0}, "Br 4p": {"electrons_per_atom": 5.1, "centre_eV": -4.4, "lower_mark_eV": -5.7, "upper_mark_eV": -3.3}, "Cl 3p": {"electrons_per_atom": 5.4, "centre_eV": -4.33, "lower_mark_eV": -5.6, "upper_mark_eV": -3.1}}, "shares_within_0.3_eV_of_the_valence_band_top_percent": {"Zr 4d": 83, "Cl 3p": 10, "Br 4p": 3, "the rest": 4}, "shares_within_0.3_eV_of_the_conduction_band_bottom_percent": {"Zr 4d": 89, "Cl 3p": 7, "Br 4p": 1, "the rest": 4}, "shares_of_the_highest_filled_state_percent": {"Zr 4d": 82, "Cl 3p": 9, "Br 4p": 4, "the rest": 5}, "shares_of_the_lowest_empty_state_percent": {"Zr 4d": 86, "Cl 3p": 9, "Br 4p": 1, "the rest": 4}}, "ground_state": {"method": "r²SCAN+rVV10", "program": "our DFT code", "energy_above_hull_meV_per_atom": 0, "magnetic_order": "antiferromagnetic"}, "notes_on_the_results": {"notes": ["Part of Zr 4d lies far down, among the s bands, which pull its lower mark down to −10.2 eV, and can pull its centre too, which comes out at −3.06 eV, so neither is given as a value."]}, "run_times": {"this_property": ["Our DFT code, r²SCAN+rVV10 single point with density of states (22 atoms, 4×4×4 k-mesh, 9×9×9 k-mesh for the density of states, spin-polarised): 7.2 min on 16 vCPUs (Intel Xeon)."]}}